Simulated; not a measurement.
{"molecule": "HfCl(OMe)", "what": "The cross section and rate for the ionisation of chloro(methoxo)hafnium by electrons, with its polarisability, in the gas", "formula": "CH3ClHfO", "ligands": {"OMe": "methoxo"}, "about": "Each species is calculated as one molecule in vacuum, in its lowest form found. Molecules are chosen to fill series, and some have never been made.", "series": ["The ions of MCl(OMe), in the gas", "The ions of Hf(OMe)X, in the gas", "The ions of HfClX, in the gas", "The ions of HfClₙ(OMe), in the gas", "The ions of HfCl₂₋ₙ(OMe)ₙ, in the gas", "The ions of HfCl(OMe)ₙ, in the gas"], "method": {"structure": "The lowest form found of the neutral, a singlet, from starts that the learned potential OrbMol-v2 proposed. It was relaxed in ωB97X-D3(BJ), in PySCF.", "cross_section": "The binary-encounter-Bethe (BEB) model of Kim and Rudd (Phys. Rev. A 50, 3954), a formula with no fitted constant, on the binding and kinetic energies of Hartree–Fock orbitals from PySCF 2.15.1. Those are in def2-TZVP. The level with the largest share (100%) of the orbital that ωB97X-D3(BJ)'s ion lacks is moved to ωB97M-V's vertical ionisation energy, as is any that lies above that, and the others keep Hartree–Fock's energies, which are often too deep. The rates depend strongly on those levels, so they're rougher than the peak. It's the total over all the ions that a collision gives, but leaves out excitation followed by autoionisation. Orbitals of like energies are listed together. Atoms beyond Ne have that basis uncontracted, and SBKJC core potentials, after Huo and Kim (Chem. Phys. Lett. 319, 576). Ionisation from those cores is left out.", "on_G₀W₀'s_levels": "The same sum, on ωB97X-D3(BJ)'s orbitals in that basis, with their binding energies from PySCF's G₀W₀ (density-fitted, by analytic continuation), and with no level moved. Each estimates a band of the photoelectron spectrum, without spin–orbit coupling, though beyond about 20 eV a real band often breaks up into satellites. Levels that DFT puts deeper than 40 eV only keep DFT's energies, and are marked so. A level's make-up is Löwdin's, in the free atoms' orbitals.", "dipole_and_polarisability": "ωB97M-V without its VV10 term, in PySCF, with all electrons in x2c-TZVPPall and diffuse functions. The polarisability is the electronic part alone, from the dipole in small static fields."}, "checks_against_measurements": ["On 1 measured peak cross section of a transition metal's compound, BEB on Hartree–Fock's levels is off by 0.30 Å² (2.0%), but that is too few to judge. BEB on G₀W₀'s levels is off by 9.7%.", "The rates, and the cross sections away from the peak, aren't checked.", "On 23 measured first photoelectron bands of transition metals' compounds (mostly closed shells), G₀W₀ is off by a mean of 0.25 eV (2.6%) and at most 0.7 eV, which passes the limit of 5% that was set beforehand. Their deeper levels aren't checked.", "On 16 measured polarisabilities (of hydrides, halides, three metallocenes and OsO4), ωB97M-V is off by a mean of 0.31 Å³ (3.6%), which passes the limit of 6% that was set beforehand, as do its trends. It had no case like this one, so this counts as unchecked."], "vertical_ionisation_energy_eV": {"ωB97M-V": 7.53, "PBE0-D3(BJ)": 7.25, "r²SCAN-D4": 7.33, "B2GP-PLYP-D3(BJ)": 7.34, "CCSD(T)": 7.5}, "Hartree–Fock_orbitals_[binding_eV,kinetic_eV,electrons]": [[7.1, 16.6, 2, "moved to the ionisation energy"], [12.3, 26.6, 4], [12.9, 43.8, 4], [13.4, 28.8, 2], [17.3, 35.3, 4], [17.6, 50.4, 2], [25.2, 44.2, 2], [28.7, 15.8, 2], [36.1, 71.3, 2], [46.1, 43.7, 6], [82.8, 33.3, 2], [307.1, 436.0, 2], [559.7, 794.4, 2]], "BEB_cross_section_Å²": {"8 eV": 0.175, "10 eV": 0.942, "12 eV": 1.59, "15 eV": 3.15, "20 eV": 5.78, "30 eV": 9.2, "50 eV": 11.7, "70 eV": 12.2, "100 eV": 11.7, "200 eV": 9.19, "500 eV": 5.38, "1000 eV": 3.26}, "its_peak": {"eV": 69, "Å²": 12.2}, "BEB_rate_coefficient_for_Maxwellian_electrons_m³_per_s": {"kT = 2 eV": {"value": 9.8e-16, "with_the_methods'_highest_and_lowest_ionisation_energies": [9.8e-16, 1.2e-15]}, "kT = 3 eV": {"value": 5.2e-15, "with_the_methods'_highest_and_lowest_ionisation_energies": [5.2e-15, 5.9e-15]}, "kT = 5 eV": {"value": 2.4e-14, "with_the_methods'_highest_and_lowest_ionisation_energies": [2.4e-14, 2.6e-14]}, "kT = 10 eV": {"value": 1e-13, "with_the_methods'_highest_and_lowest_ionisation_energies": [1e-13, 1e-13]}}, "on_G₀W₀'s_levels": {"G₀W₀_levels_[binding_eV,kinetic_eV,electrons,make-up]": [[7.2, 17.7, 2, "64% Hf 6s, 32% Hf 5d"], [11.5, 37.7, 4, "50% Cl 3p, 34% O 2p"], [11.9, 35.4, 4, "45% Cl 3p, 26% O 2p"], [12.5, 29.1, 2, "79% Cl 3p"], [16.1, 34.1, 4, "46% C 2p, 26% O 2p"], [16.2, 51.7, 2, "51% O 2p, 22% C 2p"], [22.6, 46.3, 2, "36% C 2s, 30% H 1s"], [24.1, 15.9, 2, "88% Cl 3s"], [30.8, 71.7, 2, "63% O 2s"], [42.0, 43.6, 6, "98% Hf 5p", "DFT's"], [74.4, 33.7, 2, "99% Hf 5s", "DFT's"], [281.2, 435.6, 2, "99% C 1s", "DFT's"], [523.5, 793.8, 2, "100% O 1s", "DFT's"]], "BEB_cross_section_Å²": {"8 eV": 0.325, "10 eV": 1.14, "12 eV": 1.92, "15 eV": 3.89, "20 eV": 6.86, "30 eV": 10.6, "50 eV": 13.3, "70 eV": 13.7, "100 eV": 13.1, "200 eV": 10.2, "500 eV": 5.93, "1000 eV": 3.58}, "its_peak": {"eV": 67, "Å²": 13.7}, "BEB_rate_coefficient_for_Maxwellian_electrons_m³_per_s": {"kT = 2 eV": 1.3e-15, "kT = 3 eV": 6.4e-15, "kT = 5 eV": 2.9e-14, "kT = 10 eV": 1.2e-13}, "agreement": "Its first level, at 7.21 eV, is 4% below ωB97M-V's vertical ionisation energy without its spin–orbit shift. Its peak is 13% above that on Hartree–Fock's levels, and its rate at kT = 3 eV is 24% above theirs."}, "in_ωB97M-V": {"dipole_moment_D": 3.25, "mean_polarisability_Å³": 14.4}, "atoms_in_ωB97X-D3(BJ)_Å": "Hf 0.000 0.000 0.000; Cl 0.823 -2.067 -0.762; C -1.837 1.866 1.970; O -1.005 1.193 1.060; H -1.965 1.266 2.875; H -1.388 2.826 2.237; H -2.815 2.044 1.516", "run_times": ["ωB97X-D3(BJ) relaxations of a neutral species, with its vibrations, and its single points in four functionals and with spin–orbit coupling, and its ions at that structure, its Hartree–Fock orbitals and its dipole in small fields, in PySCF (7 atoms): 1,067 s on 4 vCPUs (AMD EPYC).", "a repeat of a neutral's Hartree–Fock orbitals, in PySCF (7 atoms): 12 s on 16 vCPUs (AMD EPYC).", "ωB97X-D3(BJ) single points of a neutral and its cation, with the neutral's Hartree–Fock orbitals and G0W0 levels, in PySCF (7 atoms): 75 s on 4 vCPUs (AMD EPYC)."]}